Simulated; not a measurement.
{"formula": "SrGd2O4", "space_group": "Pnma", "property": "infrared spectrum", "method": {"name": "PBEsol, from the harmonic vibrations at Γ and the Born charges", "program": "dft", "known_error": "In our tests of r²SCAN on 200 measured infrared and Raman lines of 41 crystals, half of the frequencies were within 1.6% and nine in ten within 7%, soft ones worst, but no intensity was compared with a measurement; none of those tests was in PBEsol."}, "notes": ["By symmetry, the optical modes are 14Ag + 7B1g + 14B2g + 7B3g, seen in Raman spectra alone; 13B1u + 6B2u + 13B3u, seen in infrared spectra alone; and 7Au, seen in neither.", "The lines are at their harmonic, transverse frequencies. Stability away from Γ wasn't calculated. Only some are described one by one, mostly the strongest. Intensities are areas, averaged over directions and for a mole of the formula as it's written. A relative one has the largest as 100, and is null where symmetry forbids the line. Brackets give the direction of the field that is absorbed. Only the main shares of the kinetic energy are given. A line with no motion named may still stretch bonds.", "The remaining notes are on the crystal's structure and ground state.", "The gap in r²SCAN is typically 20 to 30% too narrow, by our tests.", "r²SCAN can choose the wrong magnetic order, or give one to a crystal that really has none."], "values": {"infrared_active_lines": 32, "strongest_line_cm-1": 232, "its_intensity_km_per_mol": 1809, "total_intensity_km_per_mol": 5809, "highest_polar_longitudinal_frequency_cm-1": 595, "lines": [{"frequency_cm-1": 53, "symmetry": "B3u (∥ a)", "relative_intensity": 3, "raman_active": false, "kinetic_energy": "Gd 69%, O 26%"}, {"frequency_cm-1": 232, "symmetry": "B2u (∥ b)", "relative_intensity": 100, "raman_active": false, "kinetic_energy": "O 88%", "motion": "stretches Gd–O"}, {"frequency_cm-1": 252, "symmetry": "B3u (∥ a)", "relative_intensity": 48, "raman_active": false, "kinetic_energy": "O 90%", "motion": "stretches Gd–O"}, {"frequency_cm-1": 261, "symmetry": "B1u (∥ c)", "relative_intensity": 59, "raman_active": false, "kinetic_energy": "O 80%, Gd 20%", "motion": "stretches Gd–O"}, {"frequency_cm-1": 263, "symmetry": "B1u (∥ c)", "relative_intensity": 22, "raman_active": false, "kinetic_energy": "O 84%", "motion": "stretches Gd–O"}, {"frequency_cm-1": 271, "symmetry": "B3u (∥ a)", "relative_intensity": 12, "raman_active": false, "kinetic_energy": "O 84%"}, {"frequency_cm-1": 388, "symmetry": "B1u (∥ c)", "relative_intensity": 13, "raman_active": false, "kinetic_energy": "O 99%", "motion": "stretches Gd–O"}, {"frequency_cm-1": 409, "symmetry": "B2u (∥ b)", "relative_intensity": 10, "raman_active": false, "kinetic_energy": "O 97%", "motion": "stretches Gd–O"}, {"frequency_cm-1": 409, "symmetry": "B3u (∥ a)", "relative_intensity": 16, "raman_active": false, "kinetic_energy": "O 99%", "motion": "stretches Gd–O"}, {"frequency_cm-1": 590, "symmetry": "B2g", "relative_intensity": null, "raman_active": true, "kinetic_energy": "O 96%", "motion": "stretches Gd–O"}], "all_absorbing_lines_cm-1": [53, 70, 74, 90, 95, 98, 118, 125, 140, 157, 171, 177, 189, 206, 232, 252, 254, 261, 263, 271, 316, 326, 337, 388, 409, 409, 438, 444, 505, 515, 564, 571], "their_relative_intensities": [3, 0, 0, 0, 0, 0, 3, 8, 5, 6, 0, 0, 0, 3, 100, 48, 5, 59, 22, 12, 1, 0, 0, 13, 10, 16, 0, 0, 0, 1, 0, 4]}, "structure": {"cell": {"a": 10.131, "b": 3.47, "c": 12.054}, "sites": [["Sr", "4c", 0.2508, 0.25, 0.1487], ["Gd", "4c", 0.4176, 0.25, 0.3888], ["Gd", "4c", 0.4255, 0.25, 0.8875], ["O", "4c", 0.009, 0.25, 0.2841], ["O", "4c", 0.1302, 0.25, 0.5185], ["O", "4c", 0.2146, 0.25, 0.8195], ["O", "4c", 0.4273, 0.25, 0.5794]], "relaxed_in": "r²SCAN", "starting_structure": "a measured one from the Crystallography Open Database"}, "ground_state": {"method": "r²SCAN", "program": "dft", "energy_above_hull_meV_per_atom": 0, "magnetic_order": "antiferromagnetic"}, "notes_on_the_results": {"notes": ["Perturbation theory here doesn't take r²SCAN with spin, so the crystal was relaxed again in PBEsol. These results are for that crystal, and the structure that is given is the one from which it began. The new cell is 2.6% smaller, and its gap on the k-mesh is 3.25 eV.", "The Born charges, as means over directions and each element's atoms, are 2.54 for Sr, 3.90 for Gd and −2.59 for O."]}, "run_times": {"this_property": ["PBEsol single point (28 atoms, 24 k-points, spin-polarised): 39 s on 4 vCPUs (AMD EPYC).", "PBEsol single point (28 atoms, 96 k-points, spin-polarised): 86 s on 16 vCPUs (AMD EPYC).", "PBEsol relaxation (28 atoms, 24 k-points, spin-polarised, 8 steps): 3.1 min on 16 vCPUs (Intel Xeon).", "PBEsol single point with band energies, 3 runs (28 atoms, 96 k-points, spin-polarised): from 1.8 min (bands at 4 k-points) to 3.0 min (bands at 66 k-points) on 16 vCPUs, summing to 7.0 min.", "PBEsol DFPT Γ-point phonons, permittivity and Born charges with their ground state (28 atoms, 24 k-points, 128-point k-mesh for the field's response in a reduced basis, spin-polarised): 1.7 h on 16 vCPUs (Intel Xeon).", "Together these used 30 vCPU-hours."]}}